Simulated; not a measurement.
{"formula": "LiAl(NH2)4", "space_group": "P2_1/c", "property": "band gap under pressure", "method": {"name": "r²SCAN+rVV10, from cells of slightly less and more volume with the shape and atoms relaxed, at 0 K", "program": "dft", "known_error": "In our tests of r²SCAN on nine mostly stiff crystals without moments, the gap's dE/d ln V was on average 1.0 eV from the measured one and its dE/dP 7 meV per GPa, though a soft crystal's error per GPa can be many times that."}, "notes": ["Its molecules, chains or layers are only weakly bound to one another, so the modulus, and any slope per GPa, is rough.", "The remaining notes are on the crystal's structure and ground state.", "The gap in r²SCAN+rVV10 is typically 20 to 30% too narrow, by our tests."], "caution": "The crystal's structure or ground state is in some doubt; see the notes after the results.", "structure": {"cell": {"a": 7.173, "b": 7.07, "c": 11.601, "beta": 126.99}, "sites": [["Li", "4e", 0.1507, 0.0384, 0.3772], ["Al", "4e", 0.3631, 0.7373, 0.3569], ["N", "4e", 0.2063, 0.5404, 0.2252], ["N", "4e", 0.2578, 0.7409, 0.969], ["N", "4e", 0.2618, 0.5381, 0.75], ["N", "4e", 0.3113, 0.2382, 0.017], ["H", "4e", 0.1023, 0.6953, 0.4274], ["H", "4e", 0.1421, 0.5592, 0.6422], ["H", "4e", 0.2088, 0.5474, 0.1385], ["H", "4e", 0.2368, 0.2498, 0.5686], ["H", "4e", 0.2461, 0.115, 0.9605], ["H", "4e", 0.2525, 0.0942, 0.7633], ["H", "4e", 0.3657, 0.7203, 0.5742], ["H", "4e", 0.3913, 0.038, 0.2605]], "relaxed_in": "r²SCAN+rVV10", "starting_structure": "a calculated one from the Open Quantum Materials Database"}, "values": {"gap_slope_with_pressure_meV_per_GPa": 150, "gap_slope_with_log_volume_eV": -2.43, "least_direct_gap_slope_with_log_volume_eV": -2.43, "hydrostatic_bulk_modulus_GPa": 16.2}, "ground_state": {"method": "r²SCAN+rVV10", "program": "dft", "energy_above_hull_meV_per_atom": 0, "band_gap_eV": 3.93, "magnetic_order": "none"}, "notes_on_the_results": {"notes": ["With 2% less and more volume (steps of 0.02 in ln V), and the shape and atoms relaxed, the pressure changes by +0.35 and −0.30 GPa, which is a bulk modulus of 16.2 GPa. Each 1% of volume changes a by 0.31%, b by 0.32% and c by 0.37%, and the angles too.", "The r²SCAN+rVV10 gap changes by +50 meV when squeezed and by −47 meV when stretched, so dE/d ln V is −2.43 eV and dE/dP is 149.9 meV per GPa.", "The gap stays direct, so the least direct gap has nearly the same slope.", "The remaining notes are on the crystal's structure and ground state.", "Learned potentials relaxed some other structures of this formula and put them higher, and DFT didn't calculate them, so one may still be lower."]}, "run_times": {"this_property": ["r²SCAN+rVV10 relaxation in a fixed cell, 9 runs (56 atoms, 96 k-points): from 11 s (2 steps) to 63 s (7 steps) on 16 vCPUs, summing to 5.4 min.", "r²SCAN+rVV10 single point with band energies, 3 runs (56 atoms, 24 k-points): from 6 s to 34 s (both of those: bands at 38 k-points) on 16 vCPUs, summing to 53 s.", "Together these used 1.7 vCPU-hours."]}}